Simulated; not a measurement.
{"material": "Nb₃Ga₂ on InAs(001)", "family": "metallic compounds on III–V and II–VI semiconductors", "design": {"semiconductor": "InAs", "face": "(001)", "contact": "Nb3Ga2"}, "name": "Nb₃Ga₂ on InAs(001)", "semiconductor": "InAs", "semiconductor_face": "(001)", "contact": "Nb3Ga2", "contact_structure": "relaxed from COD 1523839", "contact_space_group": "P4/mbm", "spin": "none, so any magnetic order is left out", "terminating_element": null, "segregated_element": null, "method": "Periodic cells of alternating semiconductor and contact, each with two interfaces and its own orientation of the contact, which takes the strain. The learned potential PET-MAD chose each cell's endings and arrangement. Our DFT code then relaxed all but the semiconductor's middle in r²SCAN (PAW, 480 eV). A barrier joins r²SCAN's Fermi level to the bulk's HSE06 band edges through the electrostatic potential in that middle, with spin–orbit coupling in the valence edge. It and the interface energy are means of the cell's two interfaces. The interface energy is against the bulk semiconductor and the strained contact, whose strain energy is the learned potential's, at the chemical potentials given, and against the pure element for any added atoms. A relaxation has settled once its forces are under 0.12 eV/Å and the next step promises under 0.03 eV, or once they are under 0.35 eV/Å and two steps have gained under 0.03 eV.", "check_against_measurements": {"summary": "This method failed its comparison with measurements on such contacts. Against 47 published barriers of cleanly laid contacts on III–V crystals, nearly all pure metals and two on an antimony-covered face, it was 0.30 eV off (root mean square), and 0.19 eV too low on average. The difference between two contacts on one crystal was 0.22 eV off, which is worse than the 0.17 eV of predicting none, though the difference between two semiconductors under one metal did beat that. These compounds, the ordered alloys and interface energies are unchecked. So these values are this method's, and aren't known to be a real contact's.", "properties": {}}, "notes": ["with one cell, the barrier is that of the arrangement found, and another search could give a different one", "arsenic's chemical potential is against its layers as r²SCAN relaxed them, which lie much further apart than in grey arsenic", "every interface is clean and at 0 K; the search lets the outer 3 to 4 Å of each crystal mix, which for a reactive metal can take up most or all of the contact, as that may be only 11 Å thick", "the search is short and can miss the lowest arrangement, and the barriers have no image lowering or band bending", "the k-mesh is shifted to leave out the zone's centre, so states at a band's very edge aren't sampled; a negative barrier means that the Fermi level lies in the band, and its size is rough", "VASP supplied the band edges' small steps from the k-mesh to the true extrema, and the spin–orbit shift"], "caution": "Some of these results are doubtful; see the notes after them.", "electron_barrier_eV": -0.41, "hole_barrier_eV": 0.66, "hse06_band_gap_eV": 0.25, "interface_energy_J_per_m2": 0.57, "values_are": "means over the cells", "cells_without_a_result": 0, "barrier_standard_error_eV": 0.14, "barrier_standard_error_is": "from the 0.14 eV by which such a contact's cells usually scatter", "chemical_potentials_against_the_elements_eV": {"In": -0.39, "As": -0.39, "Nb": -0.37, "Ga": -0.56}, "cells": [{"contact_face": "(001)", "contact_strains_percent": [-1.1, -1.1], "area_angstrom2": 93.3, "formula": "As46Ga32In40Nb58", "electron_barrier_eV": -0.41, "hole_barrier_eV": 0.66, "interface_energy_J_per_m2": 0.57, "rough_electron_barriers_at_the_semiconductors_upper_and_lower_faces_from_the_field_in_its_middle_eV": [-0.27, -0.54], "k_mesh": [4, 4, 1], "largest_force_eV_per_angstrom": 0.066, "relaxation_settled": true, "thickest_mixed_layer_angstrom": 1.2, "contact_atoms": 90, "contact_atoms_over_3.6_angstrom_from_the_semiconductors": 64, "structure_from_the_learned_potential": {"lattice_angstrom": [[4.319, 8.638, 0.0], [-8.638, 4.319, 0.0], [1.309, -5.05, 41.645]], "species": ["Nb", "Ga", "Nb", "Ga", "Ga", "Nb", "Nb", "Ga", "Ga", "Ga", "Ga", "Ga", "Nb", "Nb", "Nb", "Nb", "Nb", "Nb", "Nb", "Nb", "As", "As", "As", "As", "As", "As", "Nb", "In", "In", "In", "In", "In", "As", "As", "As", "As", "As", "In", "In", "In", "In", "In", "As", "As", "As", "As", "As", "In", "In", "In", "In", "In", "As", "As", "As", "As", "As", "In", "In", "In", "In", "In", "As", "As", "As", "As", "As", "In", "In", "In", "In", "In", "As", "As", "As", "As", "As", "In", "In", "In", "In", "In", "As", "As", "As", "As", "As", "In", "In", "In", "In", "In", "As", "As", "As", "As", "As", "In", "In", "In", "In", "In", "As", "As", "As", "Nb", "As", "As", "Nb", "Nb", "Nb", "Nb", "Nb", "Nb", "Nb", "Nb", "Nb", "Ga", "Ga", "Ga", "Ga", "Ga", "Ga", "Nb", "Ga", "Ga", "Nb", "Nb", "Nb", "Nb", "Nb", "Nb", "Nb", "Nb", "Nb", "Nb", "Nb", "Nb", "Nb", "Nb", "Ga", "Ga", "Ga", "Ga", "Ga", "Ga", "Ga", "Ga", "Nb", "Nb", "Nb", "Nb", "Nb", "Nb", "Nb", "Nb", "Nb", "Nb", "Nb", "Nb", "Ga", "Ga", "Ga", "Ga", "Ga", "Ga", "Ga", "Ga", "Nb", "Nb", "Nb", "Nb", "Nb", "Nb", "Nb", "Nb"], "cartesian_positions_angstrom": [[1.319, 4.917, -16.475], [-5.709, 7.085, -16.471], [-0.843, 0.602, -16.413], [-6.8, 4.908, -16.439], [-5.164, 10.862, -16.409], [-3.003, 7.079, -16.392], [-5.173, 2.748, -16.373], [-3.042, 4.39, -16.354], [-0.858, 3.313, -16.344], [-3.003, 9.773, -16.348], [0.792, 9.241, -16.258], [-0.297, 7.055, -16.26], [0.955, 2.436, -14.673], [-4.906, 8.793, -14.666], [-3.359, 11.871, -14.644], [-4.866, 5.324, -14.63], [-1.285, 8.891, -14.563], [-2.658, 2.456, -14.474], [-1.313, 5.278, -14.462], [1.895, 7.345, -14.464], [1.206, 4.834, -13.742], [-0.721, 0.72, -13.664], [-3.176, 7.091, -13.592], [-5.177, 2.886, -13.574], [-4.562, 10.477, -12.763], [0.287, 8.272, -12.586], [-3.136, 4.447, -12.521], [-6.301, 6.232, -12.076], [-2.477, 1.714, -11.566], [-1.469, 6.619, -11.379], [-2.318, 10.861, -11.314], [1.988, 6.484, -11.151], [-6.523, 8.365, -10.148], [-2.162, 4.232, -10.079], [-6.456, 4.472, -10.003], [-2.175, 8.671, -9.863], [2.244, 8.632, -9.663], [0.052, 4.245, -8.484], [-4.445, 8.614, -8.464], [-4.3, 4.359, -8.44], [-0.027, 8.676, -8.284], [-8.492, 4.332, -8.289], [-0.0, 10.864, -6.866], [-4.321, 6.491, -6.897], [-4.316, 10.753, -6.893], [0.006, 2.186, -6.851], [-0.005, 6.418, -6.922], [2.16, 6.478, -5.344], [-2.16, 2.16, -5.344], [-2.16, 6.478, -5.344], [-2.16, 10.797, -5.344], [-6.478, 6.478, -5.344], [2.16, 8.638, -3.818], [-2.16, 4.319, -3.818], [-2.16, 8.638, -3.818], [-6.478, 4.319, -3.818], [2.16, 4.319, -3.818], [-4.319, 8.638, -2.29], [0.0, 0.0, -2.29], [0.0, 4.319, -2.29], [0.0, 8.638, -2.29], [-4.319, 4.319, -2.29], [-4.319, 10.797, -0.764], [0.0, 2.16, -0.764], [0.0, 6.478, -0.764], [-4.319, 2.16, -0.764], [-4.319, 6.478, -0.764], [-2.16, 6.478, 0.764], [-2.16, 10.797, 0.764], [-6.478, 6.478, 0.764], [2.16, 6.478, 0.764], [-2.16, 2.16, 0.764], [-2.16, 8.638, 2.29], [-6.478, 4.319, 2.29], [2.16, 4.319, 2.29], [2.16, 8.638, 2.29], [-2.16, 4.319, 2.29], [0.0, 4.319, 3.818], [0.0, 8.638, 3.818], [-4.319, 4.319, 3.818], [-4.319, 8.638, 3.818], [4.319, 8.638, 3.818], [0.0, 6.478, 5.344], [-4.319, 2.16, 5.344], [-4.319, 6.478, 5.344], [-4.319, 10.797, 5.344], [0.0, 2.16, 5.344], [-6.459, 6.543, 6.878], [2.156, 6.574, 6.867], [-2.15, 2.018, 6.768], [-2.179, 6.58, 6.888], [-2.183, 10.738, 6.91], [-1.938, 4.247, 8.173], [-6.404, 8.728, 8.376], [-6.256, 4.322, 8.381], [1.828, 8.687, 8.519], [-2.425, 8.633, 8.59], [-0.038, 0.196, 9.33], [-3.738, 3.338, 9.777], [0.068, 4.352, 9.842], [-0.579, 9.09, 10.385], [-4.628, 8.544, 10.359], [-3.758, 5.862, 11.09], [-7.488, 6.422, 11.085], [-3.874, 11.193, 11.152], [-6.025, 4.222, 11.222], [0.521, 6.314, 11.923], [-1.884, 2.011, 11.999], [-5.549, 6.743, 12.819], [0.02, 3.762, 12.822], [-8.507, 4.662, 12.834], [-5.607, 10.202, 12.84], [-2.047, 6.719, 12.862], [-3.658, 3.809, 12.858], [-2.065, 10.398, 12.895], [0.829, 8.792, 12.904], [-6.016, 4.18, 14.579], [-1.709, 4.706, 14.591], [2.611, 7.942, 14.599], [-6.56, 8.516, 14.601], [-1.184, 8.484, 14.622], [-3.844, 11.208, 14.628], [-0.068, 10.665, 14.65], [-3.85, 8.522, 14.62], [-7.62, 6.335, 14.637], [-3.876, 5.829, 14.642], [0.446, 6.332, 14.671], [-1.693, 2.014, 14.716], [0.033, 3.871, 16.396], [-2.138, 10.331, 16.412], [0.895, 8.817, 16.401], [-5.589, 6.68, 16.412], [-2.031, 6.766, 16.41], [-8.5, 4.612, 16.406], [-5.687, 10.229, 16.399], [-3.53, 3.76, 16.415], [-1.699, 2.024, 18.181], [-3.857, 8.503, 18.175], [0.461, 6.343, 18.179], [-6.019, 4.185, 18.166], [-1.688, 4.719, 18.181], [-3.853, 11.2, 18.182], [-1.163, 8.493, 18.175], [-7.642, 6.338, 18.177], [2.613, 7.966, 18.177], [-3.868, 5.808, 18.184], [-6.552, 8.515, 18.179], [-0.076, 10.668, 18.174], [0.036, 3.86, 19.95], [-2.131, 10.34, 19.95], [0.892, 8.826, 19.949], [-5.59, 6.67, 19.951], [-2.023, 6.773, 19.948], [-8.504, 4.619, 19.953], [-5.694, 10.234, 19.954], [-3.532, 3.751, 19.951], [-1.697, 2.026, 21.721], [-3.86, 8.504, 21.717], [0.462, 6.344, 21.724], [-6.018, 4.188, 21.712], [-1.673, 4.716, 21.721], [-3.862, 11.207, 21.725], [-1.164, 8.498, 21.717], [-7.643, 6.339, 21.727], [2.619, 7.965, 21.726], [-3.869, 5.813, 21.718], [-6.554, 8.515, 21.727], [-0.078, 10.667, 21.723], [0.056, 3.854, 23.531], [-2.165, 10.345, 23.483], [0.903, 8.809, 23.477], [-5.602, 6.681, 23.506], [-2.017, 6.759, 23.465], [-8.498, 4.642, 23.526], [-5.708, 10.216, 23.53], [-3.512, 3.766, 23.459]]}, "structure_relaxed_in_r2scan": {"lattice_angstrom": [[4.319, 8.638, 0.0], [-8.638, 4.319, 0.0], [1.296, -5.037, 41.634]], "species": ["Nb", "Ga", "Nb", "Ga", "Ga", "Nb", "Nb", "Ga", "Ga", "Ga", "Ga", "Ga", "Nb", "Nb", "Nb", "Nb", "Nb", "Nb", "Nb", "Nb", "As", "As", "As", "As", "As", "As", "Nb", "In", "In", "In", "In", "In", "As", "As", "As", "As", "As", "In", "In", "In", "In", "In", "As", "As", "As", "As", "As", "In", "In", "In", "In", "In", "As", "As", "As", "As", "As", "In", "In", "In", "In", "In", "As", "As", "As", "As", "As", "In", "In", "In", "In", "In", "As", "As", "As", "As", "As", "In", "In", "In", "In", "In", "As", "As", "As", "As", "As", "In", "In", "In", "In", "In", "As", "As", "As", "As", "As", "In", "In", "In", "In", "In", "As", "As", "As", "Nb", "As", "As", "Nb", "Nb", "Nb", "Nb", "Nb", "Nb", "Nb", "Nb", "Nb", "Ga", "Ga", "Ga", "Ga", "Ga", "Ga", "Nb", "Ga", "Ga", "Nb", "Nb", "Nb", "Nb", "Nb", "Nb", "Nb", "Nb", "Nb", "Nb", "Nb", "Nb", "Nb", "Nb", "Ga", "Ga", "Ga", "Ga", "Ga", "Ga", "Ga", "Ga", "Nb", "Nb", "Nb", "Nb", "Nb", "Nb", "Nb", "Nb", "Nb", "Nb", "Nb", "Nb", "Ga", "Ga", "Ga", "Ga", "Ga", "Ga", "Ga", "Ga", "Nb", "Nb", "Nb", "Nb", "Nb", "Nb", "Nb", "Nb"], "cartesian_positions_angstrom": [[1.334, 4.902, -16.481], [-5.687, 7.076, -16.461], [-0.823, 0.589, -16.41], [-6.78, 4.884, -16.426], [-5.155, 10.858, -16.418], [-2.988, 7.064, -16.435], [-5.158, 2.729, -16.381], [-3.016, 4.366, -16.369], [-0.836, 3.295, -16.329], [-2.993, 9.758, -16.371], [0.819, 9.226, -16.279], [-0.279, 7.032, -16.274], [0.978, 2.41, -14.673], [-4.868, 8.806, -14.669], [-3.326, 11.808, -14.631], [-4.796, 5.303, -14.65], [-1.277, 8.874, -14.573], [-2.652, 2.425, -14.454], [-1.316, 5.288, -14.455], [1.874, 7.346, -14.457], [1.229, 4.822, -13.741], [-0.694, 0.697, -13.651], [-3.157, 7.091, -13.633], [-5.153, 2.889, -13.576], [-4.613, 10.468, -12.756], [0.296, 8.362, -12.606], [-3.087, 4.428, -12.565], [-6.409, 6.302, -12.074], [-2.351, 1.762, -11.545], [-1.382, 6.55, -11.428], [-2.348, 10.873, -11.327], [1.959, 6.539, -11.163], [-6.529, 8.422, -10.12], [-2.184, 4.215, -10.036], [-6.484, 4.485, -9.994], [-2.193, 8.629, -9.917], [2.225, 8.661, -9.636], [0.043, 4.272, -8.487], [-4.433, 8.622, -8.476], [-4.336, 4.35, -8.45], [-0.074, 8.69, -8.309], [-8.501, 4.33, -8.281], [-0.007, 10.866, -6.854], [-4.321, 6.49, -6.895], [-4.314, 10.75, -6.874], [0.004, 2.2, -6.845], [-0.01, 6.438, -6.908], [2.16, 6.478, -5.344], [-2.16, 2.16, -5.344], [-2.16, 6.478, -5.344], [-2.16, 10.797, -5.344], [-6.478, 6.478, -5.344], [2.16, 8.638, -3.818], [-2.16, 4.319, -3.818], [-2.16, 8.638, -3.818], [-6.478, 4.319, -3.818], [2.16, 4.319, -3.818], [-4.319, 8.638, -2.29], [0.0, 0.0, -2.29], [0.0, 4.319, -2.29], [0.0, 8.638, -2.29], [-4.319, 4.319, -2.29], [-4.319, 10.797, -0.764], [0.0, 2.16, -0.764], [0.0, 6.478, -0.764], [-4.319, 2.16, -0.764], [-4.319, 6.478, -0.764], [-2.16, 6.478, 0.764], [-2.16, 10.797, 0.764], [-6.478, 6.478, 0.764], [2.16, 6.478, 0.764], [-2.16, 2.16, 0.764], [-2.16, 8.638, 2.29], [-6.478, 4.319, 2.29], [2.16, 4.319, 2.29], [2.16, 8.638, 2.29], [-2.16, 4.319, 2.29], [0.0, 4.319, 3.818], [0.0, 8.638, 3.818], [-4.319, 4.319, 3.818], [-4.319, 8.638, 3.818], [4.319, 8.638, 3.818], [0.0, 6.478, 5.344], [-4.319, 2.16, 5.344], [-4.319, 6.478, 5.344], [-4.319, 10.797, 5.344], [0.0, 2.16, 5.344], [-6.465, 6.525, 6.89], [2.153, 6.586, 6.881], [-2.146, 2.01, 6.781], [-2.176, 6.598, 6.924], [-2.192, 10.743, 6.946], [-1.928, 4.244, 8.167], [-6.367, 8.729, 8.352], [-6.315, 4.333, 8.395], [1.779, 8.695, 8.526], [-2.489, 8.641, 8.607], [-0.095, 0.25, 9.393], [-3.721, 3.291, 9.752], [0.102, 4.348, 9.812], [-0.589, 9.127, 10.373], [-4.688, 8.532, 10.459], [-3.701, 5.823, 11.107], [-7.452, 6.433, 11.055], [-3.862, 11.218, 11.17], [-5.922, 4.171, 11.221], [0.529, 6.292, 11.933], [-1.863, 2.007, 12.014], [-5.55, 6.692, 12.811], [0.034, 3.763, 12.83], [-8.476, 4.689, 12.831], [-5.582, 10.22, 12.833], [-2.016, 6.696, 12.858], [-3.651, 3.784, 12.859], [-2.041, 10.457, 12.886], [0.834, 8.797, 12.891], [-6.003, 4.18, 14.618], [-1.697, 4.694, 14.59], [2.633, 7.949, 14.581], [-6.532, 8.515, 14.574], [-1.189, 8.492, 14.602], [-3.831, 11.207, 14.641], [-0.06, 10.664, 14.659], [-3.84, 8.515, 14.622], [-7.605, 6.332, 14.657], [-3.86, 5.824, 14.65], [0.457, 6.33, 14.703], [-1.681, 2.012, 14.746], [0.044, 3.876, 16.393], [-2.127, 10.321, 16.408], [0.906, 8.798, 16.389], [-5.574, 6.688, 16.401], [-2.003, 6.775, 16.396], [-8.495, 4.614, 16.403], [-5.696, 10.223, 16.384], [-3.518, 3.752, 16.408], [-1.686, 2.021, 18.188], [-3.846, 8.501, 18.17], [0.471, 6.34, 18.174], [-6.012, 4.185, 18.179], [-1.678, 4.716, 18.174], [-3.842, 11.195, 18.176], [-1.153, 8.489, 18.177], [-7.63, 6.334, 18.169], [2.623, 7.964, 18.17], [-3.861, 5.807, 18.174], [-6.54, 8.513, 18.176], [-0.066, 10.666, 18.169], [0.038, 3.858, 19.943], [-2.131, 10.336, 19.947], [0.912, 8.818, 19.942], [-5.578, 6.663, 19.946], [-2.011, 6.775, 19.939], [-8.49, 4.621, 19.947], [-5.69, 10.227, 19.946], [-3.529, 3.745, 19.942], [-1.689, 2.022, 21.716], [-3.853, 8.502, 21.728], [0.468, 6.338, 21.726], [-6.014, 4.188, 21.71], [-1.669, 4.712, 21.711], [-3.851, 11.201, 21.712], [-1.157, 8.491, 21.704], [-7.636, 6.333, 21.72], [2.624, 7.962, 21.719], [-3.865, 5.813, 21.709], [-6.544, 8.514, 21.719], [-0.072, 10.668, 21.71], [0.061, 3.85, 23.516], [-2.154, 10.336, 23.482], [0.908, 8.808, 23.474], [-5.596, 6.678, 23.504], [-2.008, 6.758, 23.466], [-8.486, 4.621, 23.513], [-5.686, 10.217, 23.521], [-3.509, 3.763, 23.46]]}}], "notes_on_the_results": {"notes": ["in cell 1 the two interfaces together are rich in the semiconductor's anions, as the search could choose among a face's endings and add atoms; a real contact with fewer to draw on could have another barrier", "the chemical potentials given are in the middle of the range that the two crystals allow; the search could add or remove atoms at those, as if from a reservoir, and the interface energy includes what that gained; had the two crystals been their only source, with pure elements left over, the same cells would give about 1.1 J/m², or less if those elements reacted in turn", "at electron barriers under 0.11 eV the Fermi level is inside r²SCAN's own conduction band, whose electrons may hold the barrier up"]}, "run_times": ["structure search with the learned potential PET-MAD, 2 runs (176 to 177 atoms): 1,100 to 1,317 s each on 16 vCPUs (AMD EPYC).", "r²SCAN relaxation in our DFT code (176 atoms): 339 s on 60 vCPUs (AMD EPYC).", "r²SCAN single point in our DFT code (176 atoms): 869 s on 60 vCPUs (AMD EPYC)."]}